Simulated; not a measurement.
{"fragment": "H", "formula": "H", "covered_by": "Si*, 12 in the cell, or 7.6 a nm²", "face": "IrSi(011)", "about": "Part of a network of reactions for the thermal atomic layer deposition of IrSi on itself. The slab was cut from the crystal at rev-vdW-DF2's lattice (a = 5.556, b = 3.295, c = 6.265 Å), and is 7.4 Å thick, with its lowest 50% of atoms held and Si outermost. In rev-vdW-DF2 it had the lowest surface energy, by only 1 to 3%, of 38 endings of 9 low-index faces that aren't polar, each in its smallest cell, at chemical potentials midway between those of the film's equilibria with its two neighbouring solids. In rev-vdW-DF2's tests of this slab with Cl, CO and an adatom, a finer k-mesh than the energies' moved an energy of adsorption by up to 0.03 eV (1.6%), and more held layers by 0.07 eV (4.1%), where the percentages are of those energies' mean size.", "method": "Plane-wave PAW DFT in our DFT code. rev-vdW-DF2 made the structures and vibrations, from starts that learned potentials proposed, and r²SCAN+rVV10, optB88-vdW and RPBE are single points on those structures. optB88-vdW is close kin to rev-vdW-DF2, so their agreement shows little. RPBE has no dispersion, so it binds large fragments too weakly, to the slab and to each other. A star marks what is adsorbed. Energies are electronic, with no zero-point energy unless they say so. PET-MAD ran with D3 dispersion. The slab is Ir48Si48, with its lowest 48 atoms held, in a cell of 1.57 nm² by 22.5 Å, with a dipole correction. Its k-mesh is 2×2 shifted for structures and 2×2 shifted for energies, which are extrapolated from a Gaussian smearing of 0.2 eV. Each energy had a search for lower electronic states. rev-vdW-DF2's also tested for a magnet, and the other methods have spin only where it found one. In a bond or a structure the slab's atoms are marked (s) and the layer's (l), and z is from the slab's highest atom under the layer alone. Atoms count as bonded within 1.22 times the sum of their covalent radii plus 0.1 Å, and hollows of different stacking aren't told apart. Wavenumbers are with the slab held still, so by the reduced mass the stretch of a bond to one of its atoms is too low, by up to about half where that atom is much the lighter. The layer is held still too, so the stretch of a heavy atom's bond to one of its light atoms can be several times too low. The layer serves as the surface. Its atoms stay near their places in the lowest arrangement found in which all touch the slab, and none of the slab's moves by over about 1.8 Å. Each energy is taken against that layer alone. Whatever the equation names is added to the whole layer. Whether such a layer would form, or last at a process's temperature, isn't tested here.", "the_layer_alone_in_rev-vdW-DF2": {"copies_by_their_bonds": {"Si to 2 Ir and 1 Si": 8, "Si to 2 Ir": 4}, "contacts_of_bonding_length_between_copies": {"Si–Si": 12}}, "known_errors": ["Against 9 binding energies of H, O and small molecules on Ru, Rh and Ir, derived from measurements, the mean absolute error was 0.33 eV (29% of the mean size) in rev-vdW-DF2, 0.49 (43%) in r²SCAN+rVV10, 0.33 (29%) in optB88-vdW and 0.29 (25%) in RPBE. In rev-vdW-DF2, all of them were too strong. RPBE's error is mostly that of NH₃ and two alkanes, which it binds too weakly or not at all. In rev-vdW-DF2, 7 differences between them of over 0.2 eV (0.61 on average) were 25% off, and 100% had the right sign. So rev-vdW-DF2 missed our pass mark (0.2 eV and 25%, with differences under 50% off and 85% right in sign). Trends between faces are barely tested. No measured case had a halogen, a precursor or a large ligand, or was on Mo or a compound.", "That check is of clean faces. Among spectators only two values were checked, water's binding among O on Ru and CO's barrier to burning among O on Rh (with 0.44 of a layer, against the measured 0.5), and the mean absolute error was 0.18 eV (20% of the mean size) in rev-vdW-DF2, 0.33 (37%) in r²SCAN+rVV10, 0.18 (21%) in optB88-vdW and 0.27 (30%) in RPBE. These are too few for a pass.", "A lower arrangement may exist. A fragment that is no step's reactant has seldom had such a start.", "Of 161 random states and tops on covered faces, a search twice as long from another seed found one lower by over 0.1 eV for 29 (18%), by 1.12 eV at most, and only a higher one for 25. It found one for 1 of the 2 that had none.", "In 14 random cases with no spin in the narrower cells, VASP's r²SCAN+rVV10 gave the saddles' heights over their two ends within 0.008 eV of this program's on average (1.0% of their mean size), and 0.04 eV at worst."], "search": "The learned potential PET-MAD relaxed 32 starts. Another learned potential relaxed the lowest again, with more starts. DFT relaxed 4 of the proposed structures.", "reaction": "0.5 H2(g) → H*", "its_energy_eV": {"covered": {"rev-vdW-DF2": -0.5, "r²SCAN+rVV10": -0.66, "optB88-vdW": -0.53, "RPBE": -0.43, "range": "0.23 eV, 43% of their mean size (0.16 eV without RPBE)", "signs": "agree"}, "clean": {"rev-vdW-DF2": -0.36, "r²SCAN+rVV10": -0.53, "optB88-vdW": -0.29, "RPBE": -0.23}}, "rise_from_the_clean_face_eV": {"rev-vdW-DF2": -0.13, "r²SCAN+rVV10": -0.13, "optB88-vdW": -0.25, "RPBE": -0.2, "range": "0.12 eV, 68% of their mean size (0.12 eV without RPBE)", "signs": "agree"}, "in_rev-vdW-DF2": {"bonded": "H to 1 Si", "bonded_on_the_clean_face": "H to 1 Ir", "bonds_to_the_slab_Å": {"H1–Si(l)": [1.5]}, "bader_charge_e": -0.63, "work_function_eV": {"the_layer_alone": 4.72, "with_it": 4.67}, "wavenumbers_cm-1": "493 632 2062", "structure_Å": "H1 0.00 0.00 2.20; Si(l) -0.39 -0.80 0.99"}, "run_times": ["a search for a fragment's layers with the learned potential PET-MAD (132 atoms): 5,184 s on 16 vCPUs (AMD EPYC).", "anneals by molecular dynamics, and relaxations with a learned potential, and not DFT (108 atoms): 85 s on one shared H100.", "relaxations with a learned potential, and not DFT, 2 runs (108 to 109 atoms): 2 to 5 s each on one shared H100.", "rev-vdW-DF2 relaxation of a slab in our DFT code, 9 runs (108 to 109 atoms): 90 to 206 s each on 16 vCPUs (AMD EPYC, Intel Xeon).", "rev-vdW-DF2 single point on a slab in our DFT code, with a search for lower electronic states, 3 runs (108 to 109 atoms): 89 to 355 s each on 16 vCPUs (AMD EPYC, Intel Xeon).", "a search for a fragment's poses with the learned potential PET-MAD (109 atoms): 82 s on 16 vCPUs (Intel Xeon).", "r²SCAN+rVV10 single point on a slab in our DFT code, with a search for lower electronic states, 2 runs (108 to 109 atoms): 163 to 176 s each on 16 vCPUs (AMD EPYC).", "optB88-vdW single point on a slab in our DFT code, with a search for lower electronic states, 2 runs (108 to 109 atoms): 50 to 56 s each on 16 vCPUs (AMD EPYC, Intel Xeon).", "RPBE single point on a slab in our DFT code, with a search for lower electronic states, 2 runs (108 to 109 atoms): 36 to 65 s each on 16 vCPUs (AMD EPYC, Intel Xeon).", "rev-vdW-DF2 force constants of an adsorbate by finite differences in our DFT code (109 atoms): 204 s on 16 vCPUs (Intel Xeon)."]}